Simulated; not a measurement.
{"formula": "RbUNbO6", "space_group": "Imma", "property": "spin–orbit splittings at the band edges", "method": {"name": "r²SCAN with spin–orbit coupling", "program": "dft", "known_error": "In our tests on 11 semiconductors with no atom heavier than tellurium, r²SCAN's split-off energies were typically 5% under the measured ones (in Carrier and Wei, arXiv:cond-mat/0403409), while its gaps are usually too narrow, and its spin splittings have had only one test against measurement (Sakano et al., arXiv:1205.3005)."}, "notes": ["The bands, and so the gap, were made self-consistent with spin–orbit coupling, with no atom moved.", "The crystal has an inversion, which with time reversal keeps every level twofold, so no band's spins are split.", "Coordinates of k are in the reciprocal axes of the conventional cell.", "The remaining notes are on the crystal's structure and ground state.", "Where empty 5f levels set the gap, that in r²SCAN can be far narrower than a hybrid functional's, and we haven't tested it against measurement.", "With spin–orbit coupling a gap in r²SCAN is usually too narrow, so it needn't be nearer the real one than the gap without."], "structure": {"cell": {"a": 7.437, "b": 7.843, "c": 10.722}, "sites": [["Rb", "4e", 0, 0.25, 0.6012], ["U", "4a", 0, 0, 0], ["Nb", "4c", 0.25, 0.25, 0.25], ["O", "4e", 0, 0.25, 0.3049], ["O", "4e", 0, 0.25, 0.9254], ["O", "16j", 0.1969, 0.0688, 0.1247]], "relaxed_in": "r²SCAN", "starting_structure": "a calculated one from the Alexandria database"}, "values": {"r²SCAN_gap_without_the_coupling_eV": 2.05, "r²SCAN_gap_with_the_coupling_eV": 1.71, "valence_top_at": "near k = (0.25, 0, 1)", "conduction_bottom_at": "zone-boundary point k = (0, 0, 1)", "valence_spin_splitting_meV": 0, "valence_spin_splitting_coefficient_α_eV_Å": 0, "conduction_spin_splitting_meV": 0, "conduction_spin_splitting_coefficient_α_eV_Å": 0}, "ground_state": {"method": "r²SCAN", "program": "dft", "energy_above_hull_meV_per_atom": 31, "magnetic_order": "none"}, "notes_on_the_results": {"notes": ["Without the coupling, the valence edge at the zone-boundary point k = (0, 0, 1) has three levels within 357 meV. With it, the second pair of levels there lies 185 meV lower than the first, and the third 499 meV lower. The closest fit to one threefold level has a split-off energy of 300 meV. That doesn't count as a value, since levels so far apart may be unrelated, and fit by chance.", "Without the coupling, the conduction edge at the zone-boundary point k = (0, 0, 1) has three levels within 251 meV. With it, the second pair of levels there lies 203 meV higher than the first, and the third 466 meV higher. The closest fit to one threefold level has a split-off energy of 320 meV, with the reverse of the coupling's sign in p orbitals. That doesn't count as a value, since they may be unrelated f levels of U."]}, "run_times": {"this_property": ["r²SCAN+SOC single point with band energies (18 atoms, 3×3×3 k-mesh, with a search for the band edges over many further k-points): 10 s on 16 vCPUs (AMD EPYC)."]}}